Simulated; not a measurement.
{"formula": "AgTaS3", "space_group": "Cmcm", "property": "surface energy and work function", "of": {"face": "(0 0 1)", "termination": "half a plane of Ag, with S at 0.55 Å beneath it as cut"}, "method": {"name": "r²SCAN on a slab", "program": "dft", "known_error": "In our r²SCAN tests, work functions were 0.2 eV too low on average and up to 0.7 (37 faces of 16 crystals), and five elements' mean surface energies within 21% of measurement; compounds' are untested."}, "notes": ["The surface stress is rough: in our test on one face of a metal, it went from 0.8 to 1.9 N/m with the mesh and the thickness.", "The cut leaves half of one plane on each side, and a face that ends in a whole plane can have very different values.", "The cut breaks 12.5 Ag–S (2.44 to 3.03 Å) and 8.4 Ta–S (2.65 Å) bonds per nm², for the two new faces together.", "The slab is bare and stoichiometric. A learned potential (PET-OMat) chose its cut and starting positions, from which r²SCAN relaxed it. A reconstruction may have been missed, and no other thickness was tried.", "The values leave out spin–orbit coupling.", "The remaining notes are on the crystal's structure and ground state.", "A real form can lie above another if it is made at high pressure or temperature. DFT can also misrank two forms, as r²SCAN puts rutile above anatase, and hcp Co above bcc.", "r²SCAN puts Cu's and Ag's filled d levels too high, so such a compound's gap is typically 0.6 to 1.1 eV too narrow, and can close."], "caution": "Some of these results are doubtful; see the notes after them.", "values": {"surface_energy_J_per_m2": 0.26, "work_function_eV": null, "tensile_surface_stress_averaged_over_directions_N_per_m": 1.7, "outer_atoms_move_out_from_slab_middle_A": {"Ag": -1.11}}, "structure": {"cell": {"a": 3.387, "b": 14.137, "c": 7.781}, "sites": [["Ag", "4a", 0, 0, 0], ["Ta", "4c", 0, 0.2627, 0.25], ["S", "4c", 0, 0.8962, 0.25], ["S", "8f", 0, 0.3266, 0.5707]], "relaxed_in": "r²SCAN", "starting_structure": "a calculated one from the Materials Project", "slab": {"atoms": 40, "thickness_A": 15.6, "surface_cell": {"a": 6.77, "b": 7.27, "gamma": 76.5}}}, "ground_state": {"method": "r²SCAN", "program": "dft", "energy_above_hull_meV_per_atom": 11, "magnetic_order": "none"}, "notes_on_the_results": {"notes": ["The crystal has next to no gap, but the slab has one of 0.51 eV, and its Fermi level is taken at the middle of that. So its levels are unreliable, and aren't given as values.", "Relaxing moves Ag atoms by up to 1.5 Å, so the values are of a face that has rearranged, and may no longer end as it was cut.", "The atoms of so soft a crystal can stay where the learned potential left them, with forces under the limit, so the outer atoms' moves are unsure.", "The remaining notes are on the crystal's structure and ground state.", "The crystal's relaxation began in space group Cmc2_1 with 10 atoms in the primitive cell, and ended within 0.03 Å of the higher symmetry of space group Cmcm.", "The crystal lies 11 meV per atom above another structure of this formula, one from our own calculations in space group P-1."]}, "run_times": {"this_property": ["The learned potential PET-OMat, first guess at the structure, which DFT may not use (10 atoms): 10 s on 4 vCPUs (AMD EPYC).", "The learned potential PET-OMat, screening and relaxations of candidate slabs, 3 runs (at most 112 atoms): from 78 s (1 face) to 6.9 min (14 faces) on 16 vCPUs (Intel Xeon), summing to 10 min.", "r²SCAN relaxation in a fixed cell, 3 runs (cell with vacuum): from 94 s (40 atoms, 33 k-points, 6 steps) to 3.1 min (60 atoms, 24 k-points, 8 steps) on 16 vCPUs (AMD EPYC), summing to 6.2 min.", "r²SCAN single point, 6 runs: from 42 s (20 atoms, 576 k-points) to 2.6 min (60 atoms, 48 k-points, cell with vacuum) on 16 vCPUs (AMD EPYC), summing to 8.1 min.", "r²SCAN single point with band energies, 3 runs (cell with vacuum): from 1.8 min (40 atoms, 64 k-points, bands at 20 k-points) to 3.4 min (60 atoms, 48 k-points, bands at 17 k-points) on 16 vCPUs (AMD EPYC), summing to 7.2 min.", "Together these used 8.5 vCPU-hours.", "These runs were for 3 cuts of its faces together."]}}